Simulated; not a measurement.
{"formula": "Ca2GaAlO5", "space_group": "Ima2", "property": "barrier to an ion's migration", "of": {"ion": "Ca", "charge": 2, "mechanism": "vacancy", "path": "the easiest"}, "method": {"name": "r²SCAN in a supercell, on paths from nudged elastic bands in the learned potential PET-MAD", "program": "The DFT code, with UPET 0.3.1 and ASE 3.30 for the paths", "known_error": "For doubly charged ions in crystals without moments we have compared only four barriers with measurements, which plain r²SCAN missed by 0.1 to 0.3 eV, three of them too low."}, "notes": ["The barrier is the least energy, above the lowest form of one isolated vacancy, at which the hops that were found join into an endless path. The energy to make the vacancy, its binding to other defects, and zero-point motion are left out.", "The supercell has 72 atoms and repeats every 7.5 Å, with the crystal's lattice held. The vacancy is made by removing Ca²⁺, against a uniform background charge, so no polaron goes with it.", "The potential's own figures and the size corrections come from structures that the learned potential PET-MAD relaxed and DFT didn't. The potential was trained on r²SCAN, and has no notion of charge.", "Each energy has its own size correction, for the strain between the defect and its periodic copies, which the potential finds in a cell of 288 atoms. By a sum over point charges, the charge's interaction with its copies makes the barrier too high by about 3.1 eV divided by the static permittivity, which wasn't calculated.", "The search follows a limited number of forms and hops, and can miss a lower path.", "Fixed settings of the search for hops, unless a run says otherwise: BFGS relaxes the defect's forms to 0.015 eV/Å or for 150 steps, whichever comes first. Each hop is first relaxed halfway along, in up to 5 of the roomiest ways past the atoms in between. Only hops that may bear on a barrier, and a few more, get a band, by one of those ways. Another way gets one only if its middle lies below that band's top, so a lower way can be missed. A band starts with 5 to 9 images between its ends, and has springs of 1 eV/Å² and the improved tangent. FIRE moves it to 0.3 eV/Å or for 25 steps, and then, with its top image climbing and looser limits for the others, to 0.04 eV/Å or for 80 steps. A band that passes a resting place is split there. A top image that hasn't settled is then moved on its own, by BFGS. A hop is given up if its ends relax to other places, if over 0.12 eV/Å is left on its top image, or if an atom jumps over 2.2 Å between images. In a larger cell BFGS relaxes each form and saddle to 0.01 eV/Å or for 110 steps, with a saddle kept from moving along its unstable mode, or along its band if none is found. It counts as lost there if its fastest atom's distance to one of its 4 nearest neighbours changes by over 0.3 Å. Any band still running 120 minutes into the search is stopped, and so is any relaxation at 180 minutes.", "Fixed settings of the denser bands in PET-MAD: up to 12 hops that still have no saddle, and may decide the easiest path or the barrier that was asked for, get such bands from two starts, and keep the lower. Those have 7 to 35 images between their ends, whatever number the run has set, and springs of 5 eV/Å². FIRE moves them whole for up to 250 steps, and only then do their top images climb, by BFGS. They are given up 220 minutes into the search, and in this potential the search's other two limits on time are 180 minutes longer than usual.", "Fixed settings of DFT's correction of a hop: it takes up to 10 quasi-Newton steps, which start from the potential's force constants and move no atom over 0.2 Å. They end once the next is predicted to change the energy by under 0.02 eV, or 0.06 after the last that is allowed, and that change is added. A saddle whose first forces reach 0.15 eV/Å (rms) is also tested by a step off it, if any step is left.", "The remaining notes are on the crystal's structure and ground state.", "The gap in r²SCAN is typically 20 to 30% too narrow, by our tests."], "structure": {"cell": {"a": 14.725, "b": 5.388, "c": 5.236}, "sites": [["Ca", "8c", 0.1056, 0.0222, 0], ["Ga", "4b", 0.25, 0.5685, 0.0443], ["Al", "4a", 0, 0, 0.4926], ["O", "4b", 0.25, 0.6117, 0.4026], ["O", "8c", 0.0095, 0.7475, 0.2435], ["O", "8c", 0.1375, 0.0549, 0.4733]], "relaxed_in": "r²SCAN", "starting_structure": "a calculated one from the Open Quantum Materials Database"}, "values": {"barrier_eV": 1.98, "path_crosses_the_crystal": "along c", "hops_calculated_in_DFT": [{"between": "two Ca sites", "length_Å": 3.59, "direction": "along ⟨011⟩", "saddle_above_the_lowest_form_eV": 1.98}], "neighbours_of_the_moving_ion": {"at_the_limiting_saddle": "3 O at 2.14 to 2.19 Å, 1 more O at 2.62 Å and 2 Ga at 2.82 to 3.12 Å", "nearest_other_atom_there": "Al at 2.92 Å", "nearest_O_there_had_they_not_moved": "1.66 to 2.12 Å", "nearest_O_when_it_is_on_its_lattice_site": "7 at 2.30 to 2.53 Å"}, "size_correction_in_the_barrier_eV": -0.14, "by_the_learned_potential_alone": {"barrier_eV": 1.82, "energies_along_the_limiting_hop_without_size_correction_eV": [0.0, 0.29, 0.98, 1.65, 1.96, 1.64, 1.0, 0.3, 0.01], "limiting_hop_bows_by_Å": 0.5}}, "ground_state": {"method": "r²SCAN", "program": "dft", "energy_above_hull_meV_per_atom": 0, "magnetic_order": "none"}, "notes_on_the_results": {"notes": ["On the potential's vacancy and saddle, r²SCAN found forces of 0.38 eV/Å (rms). Relaxing them in r²SCAN moved atoms by up to 0.13 Å. That took 2 steps for the vacancy and 2 steps for the saddle.", "Of 6 candidate hops, the potential has a finished band for each. With no correction for the cell's size, it has the limiting hop's top at 1.96 eV. The lowest hops that this calculation left to the potential are one of 4.25 Å along a, with its top at 2.69 eV; one of 3.93 Å along ⟨011⟩, at 2.78 eV; one of 3.12 Å in the ab plane, at 3.11 eV.", "By the potential alone, on structures that it relaxed and with its size corrections, joining hops into one network in the bc plane takes 0.80 eV more than its own easiest path.", "Joining hops into one network in all three directions takes 2.56 eV, by a calculation that rests partly on structures which only the potential relaxed.", "In the supercell the potential has 1.96 eV for the saddle that limits its own easiest path, and on the same structures, with no atom moved, a second potential, PET-OMat, has 1.90 eV."]}, "run_times": {"this_property": ["The learned potential PET-MAD, relaxations and nudged elastic bands for a vacancy's hops, then single points of the smaller cell in PET-OMat (71 atoms, at least 6 paths, minima and saddles relaxed again with 287 atoms): 18 min on 16 vCPUs (Intel Xeon).", "The learned potential PET-MAD, finite-difference Hessian to precondition DFT's steps, 2 runs (71 atoms): 70 to 73 s each on 4 vCPUs (AMD EPYC).", "r²SCAN single point, 7 runs (71 atoms, 1 k-point, charged cell): 22 to 26 s each on 4 vCPUs (Intel Xeon), summing to 2.7 min.", "Together these used 5.1 vCPU-hours."]}}